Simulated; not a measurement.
{"formula": "Cs2Al2As2O7", "space_group": "Imm2", "property": "Pockels effect", "method": {"name": "r²SCAN perturbation theory for χ⁽²⁾, the Raman tensors, the Born charges and the vibrations at Γ, in a clamped cell at 0 K and at low optical frequency", "program": "The DFT code, with our own scripts for combining those by Veithen, Gonze and Ghosez's formula", "known_error": "The error of these figures isn't known, since our tests against measurement counted no such run."}, "notes": ["The remaining notes are on the crystal's structure and ground state.", "The gap in r²SCAN is typically 20 to 30% too narrow, by our tests."], "caution": "Some of these results are doubtful; see the notes after them.", "structure": {"cell": {"a": 5.485, "b": 10.058, "c": 8.894}, "sites": [["Cs", "2a", 0, 0, 0], ["Cs", "2b", 0, 0.5, 0.1463], ["Al", "4d", 0, 0.162, 0.406], ["As", "4d", 0, 0.2984, 0.7269], ["O", "2a", 0, 0, 0.3429], ["O", "4d", 0, 0.1608, 0.6049], ["O", "8e", 0.2433, 0.2464, 0.8437]], "relaxed_in": "r²SCAN", "starting_structure": "a calculated one from the Materials Project"}, "values": {"largest_r_pm_per_V": null, "largest_n3r_pm_per_V": null, "largest_n3r_over_the_permittivity_along_the_field_pm_per_V": null}, "ground_state": {"method": "r²SCAN", "program": "dft", "energy_above_hull_meV_per_atom": 0, "magnetic_order": "none"}, "notes_on_the_results": {"notes": ["This run failed a check, so its figures are only in these notes, as calculated, and aren't given as values. The polar vibrations' springs are so weak, above all that of the one at 22 cm⁻¹, that an error of 0.06 eV/Å² in the force constants could change the result by more than a quarter. That vibration's kinetic energy is 79% O and 20% Cs.", "The electrons' response keeps r²SCAN's own gap, which is about 4.1 eV on its k-mesh, though a mesh can miss the band edges. The cell is clamped, as above its acoustic resonances, so the part that a piezoelectric strain adds is left out.", "r in pm/V, with its electrons' and its ions' parts in brackets, and x, y and z along a, b and c: r₅₁ = −2.67 (−0.66, −2.01), r₁₃ = −1.38 (−0.65, −0.74), r₄₂ = +0.49 (+0.58, −0.09), r₂₃ = +0.39 (+0.61, −0.22), r₃₃ = +0.31 (−0.24, +0.54), and symmetry gives the rest.", "The largest coefficient for any polarisation of the light and direction of the field is 2.73 pm/V, for light polarised at θ = 47° from z and φ = 0° from x, and a field at θ = 77° from z and φ = 0° from x. The clamped permittivity along that field is 7.62.", "Of that coefficient, taken as positive, the electrons give +0.74 pm/V and the ions +1.99. The ions' largest parts come from the vibrations at 22 cm⁻¹ (+1.66 pm/V, with its kinetic energy 79% on O and 20% on Cs) and 54 cm⁻¹ (+0.47 pm/V, with 74% on Cs, 13% on As and 11% on O). With the force constants stiffer by an assumed error of 0.06 eV/Å², the largest r would be about 1.64 pm/V. With them as much softer, it could change far more.", "The electrons' refractive index n at low frequency is 1.690 for light polarised along a, 1.642 along b and 1.679 along c. A field E changes the refractive index n by −n³rE/2.", "The product n³r reaches 13.1 pm/V, for about the same light and field as r.", "The ratio of n³r to the clamped permittivity along the field reaches 1.72 pm/V, for about the same light and field as r."]}, "run_times": {"this_property": ["r²SCAN DFPT Raman tensors and χ⁽²⁾ with their ground state (13 atoms, 3×3×3 k-mesh, 4×4×4 k-mesh for the density and further k-points of its own for the field's response): 28 s on 16 vCPUs (AMD EPYC).", "r²SCAN DFPT Γ-point phonons, permittivity and Born charges with their ground state (13 atoms, 45 k-points, further k-points of its own for the field's response): 32 s on 16 vCPUs (AMD EPYC).", "Together these used 16 vCPU-minutes."]}}